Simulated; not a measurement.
{"formula": "LiAg2VO4", "space_group": "I-4", "property": "effective masses", "method": {"name": "r²SCAN without spin–orbit coupling or phonons, as the bare bands' conductivity masses, averaged over each edge's carriers at 300 K", "program": "The DFT code and BoltzTraP2 26.3.1", "known_error": "We have no test on bands as narrow as its holes', whose masses depend strongly on the functional, and whose real carriers often hop as small polarons, while in our tests the electrons' masses of 12 semiconductors were 8% off HSE06's."}, "notes": ["A carrier's mass is the harmonic mean over directions.", "The distance to the next band is the least at one k-point, among the states within 0.1 eV of the edge.", "Coordinates of k are in the reciprocal axes of the conventional cell.", "The remaining notes are on the crystal's structure and ground state.", "r²SCAN puts Cu's and Ag's filled d levels too high, so such a compound's gap is typically 0.8 to 1.5 eV too narrow, and can close."], "structure": {"cell": {"a": 4.959, "c": 8.542}, "sites": [["Li", "2a", 0, 0, 0], ["Ag", "2b", 0, 0, 0.5], ["Ag", "2c", 0, 0.5, 0.25], ["V", "2d", 0, 0.5, 0.75], ["O", "8g", 0.1636, 0.268, 0.866]], "relaxed_in": "r²SCAN", "starting_structure": "a calculated one from the Alexandria database"}, "values": {"electron_mass_mₑ": 0.78, "electron_masses_by_direction_mₑ": {"in the ab plane": 0.69, "along c": 1.1}, "electron_density_of_states_mass_mₑ": 0.79, "effective_density_of_conduction_states_at_300_K_per_cm3": 1.8e+19, "conduction_bottom_at": "Γ", "distance_to_the_next_conduction_band_eV": 1.11, "hole_mass_mₑ": 3.7, "hole_masses_by_direction_mₑ": {"in the ab plane": 2.8, "along c": 11}, "hole_density_of_states_mass_mₑ": 12, "effective_density_of_valence_states_at_300_K_per_cm3": 1e+21, "valence_top_at": "near k = (0.48, 0.03, 0.01)", "distance_to_the_next_valence_band_eV": 0.24}, "ground_state": {"method": "r²SCAN", "program": "dft", "energy_above_hull_meV_per_atom": 10, "magnetic_order": "none"}, "run_times": {"this_property": ["r²SCAN single point with band energies, 3 runs (8 atoms, 5×5×5 k-mesh): from 5 s (bands at 1 k-point) to 17 s (bands at 260 k-points) on 4 vCPUs (Intel Xeon), summing to 34 s.", "r²SCAN single point with band energies, 3 runs (8 atoms, 5×5×5 k-mesh): from 9 s (bands at 320 k-points) to 11 s (bands at 288 k-points) on 16 vCPUs (Intel Xeon), summing to 30 s.", "BoltzTraP2, band interpolation and Boltzmann transport (8 atoms, 4 bands, 595 irreducible k-points): 9 s on 4 vCPUs (AMD EPYC).", "Together these used 11 vCPU-minutes."]}}